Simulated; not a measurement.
{"formula": "Au7Zn2Ga2", "space_group": "Imm2", "property": "electric field gradients and quadrupole couplings", "method": {"name": "r²SCAN", "program": "dft", "known_error": "These runs use's own PAW data, which differ from the ground state's."}, "notes": ["The gradients are for atoms at rest. Vzz is the tensor's principal value of largest size. A coupling is the size of eQVzz/h, for the isotope's tabulated quadrupole moment Q (Stone, IAEA, INDC(NDS)-0833, 2021). A site's number counts its element's sites in the structure's order.", "Spin–orbit coupling is left out, which can move the gradients at and beside Au. In our tests it moved some heavy elements' by next to nothing, and Bi's in Bi₂Se₃ by over half."], "caution": "Some of these results are doubtful; see the notes after them.", "structure": {"cell": {"a": 4.257, "b": 12.416, "c": 7.011}, "sites": [["Au", "2a", 0, 0, 0], ["Au", "4d", 0, 0.1391, 0.3291], ["Au", "4d", 0, 0.3399, 0.5437], ["Au", "4d", 0, 0.3642, 0.1151], ["Zn", "2a", 0, 0, 0.6223], ["Zn", "2b", 0, 0.5, 0.8056], ["Ga", "4d", 0, 0.1954, 0.8284]], "relaxed_in": "r²SCAN", "starting_structure": "a calculated one from the Alexandria database"}, "values": {"sites": {"Au1": {"Vzz_1e21_V_per_m2": 5.08, "asymmetry": 0.86, "Vzz_axis": "along a", "isotope": "197Au", "quadrupole_coupling_size_MHz": 67.2, "highest_NQR_line_MHz": 37.5}, "Au2": {"Vzz_1e21_V_per_m2": 6.79, "asymmetry": 0.67, "Vzz_axis": "at 29° to its shortest bond (to Zn)", "isotope": "197Au", "quadrupole_coupling_size_MHz": 89.9, "highest_NQR_line_MHz": 48.2}, "Au3": {"Vzz_1e21_V_per_m2": 6.52, "asymmetry": 0.22, "Vzz_axis": "at 82° to its shortest bond (to Ga)", "isotope": "197Au", "quadrupole_coupling_size_MHz": 86.2, "highest_NQR_line_MHz": 43.5}, "Au4": {"Vzz_1e21_V_per_m2": 10.2, "asymmetry": 0.08, "Vzz_axis": "at 88° to its shortest bond (to Ga)", "isotope": "197Au", "quadrupole_coupling_size_MHz": 135, "highest_NQR_line_MHz": 67.4}, "Zn1": {"Vzz_1e21_V_per_m2": 0.56, "asymmetry": 0.63, "isotope": "67Zn", "quadrupole_coupling_size_MHz": 1.64, "highest_NQR_line_MHz": 0.462}, "Zn2": {"Vzz_1e21_V_per_m2": -1.13, "asymmetry": 0.07, "isotope": "67Zn", "quadrupole_coupling_size_MHz": 3.32, "highest_NQR_line_MHz": 0.995}, "Ga": {"Vzz_1e21_V_per_m2": 4.97, "asymmetry": 0.52, "isotope": "69Ga", "quadrupole_coupling_size_MHz": 20.5, "highest_NQR_line_MHz": 10.7}}}, "ground_state": {"method": "r²SCAN", "program": "dft", "energy_above_hull_meV_per_atom": 61, "magnetic_order": "none"}, "notes_on_the_results": {"notes": ["By Löwdin's projections in the DFT code, Au2's d orbitals hold 9.74 electrons, and dxy + dx²−y² − (dxz + dyz)/2 − dz² is −0.01, with z along the axis of Vzz; Au3's d orbitals hold 9.69 electrons, and dxy + dx²−y² − (dxz + dyz)/2 − dz² is −0.03, with z along the axis of Vzz; Au4's d orbitals hold 9.71 electrons, and dxy + dx²−y² − (dxz + dyz)/2 − dz² is −0.05, with z along the axis of Vzz. These counts move charge from anions to cations, so they compare only between sites with like neighbours, and to about 0.03 electron. A positive imbalance makes Vzz more positive, but uneven p orbitals, which aren't counted, often outweigh it.", "The gradient at Au1, Au2, Au3 and Au4 is less sure than the known error says. Those of linear gold(I) were 11 to 38% too small, and those of square-planar gold(III) up to 1.9 mm/s off, most of all where the measured one is near zero.", "At Zn1, Zn2 and Ga, a coarser mesh of k-points may change the gradient by up to a quarter, or by 0.04 × 10²¹ V/m² where it is small.", "Where the asymmetry is near 1, Vzz's sign and axis say little."]}, "run_times": {"this_property": ["r²SCAN single point with electric field gradients (11 atoms, 1,080 k-points): 2.9 min on 4 vCPUs (Intel Xeon).", "r²SCAN single point with electric field gradients on a coarser k-mesh as a check (11 atoms, 480 k-points): 75 s on 4 vCPUs (Intel Xeon).", "r²SCAN single point (11 atoms, 480 k-points): 81 s on 4 vCPUs (AMD EPYC).", "Together these used 22 vCPU-minutes."]}}